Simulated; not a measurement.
{"formula": "Eu2Mo2O7", "space_group": "R-3m", "property": "orbital make-up of the electronic states", "method": {"name": "r²SCAN+U (U = 2.7 eV on Mo), with Löwdin's projections of the states", "program": "our DFT code", "known_error": "In our tests on eleven compounds of Cr to Ni, VASP's U, which acts on other orbitals than our DFT code's, gave the d states 1 to 9 points more of the valence edge, in one made the lowest empty state another band's, and moved the d states' centre up by up to 0.4 eV and the anion's p down by up to 0.6 in the five where those were compared, while another choice of orbitals often changes a share by 10 to 60% of itself."}, "notes": ["Our DFT code projects the states on free atoms' orbitals, made orthogonal by Löwdin's method, and our own script averages over energy, so counts and shares are approximate.", "A shell's centre is the mean energy of the middle 80% of its filled states, over all its element's atoms, and its marks are the means around their 10% and 90% points. Its count includes its share of the bonds, so a formally empty shell has one too.", "What a shell has below the lowest energy that is counted, as in the 2s bands of N, O and F, is left out, so its count can be short.", "Energies are from the Fermi level, and states are counted down to −12 eV. A shell may have gaps between its marks, so its centre is a mean and needn't be a level. Weight in a distant band can pull a mark far out, and the centre too.", "The U lowers the filled states of the shell that it acts on and raises the empty ones, so these figures depend on its size.", "Densities of states are of both spins, and are converged to about 5%, except beside narrow peaks and in dips. Those at the Fermi level are averaged over about 0.1 eV, so beside a steep edge they take in its tail.", "The rest of the states lies in shells that aren't named, such as most elements' outer s, or in no orbital, as between the atoms. Most metals' empty p shells aren't projected on, so their neighbours' counts and shares take in part of that weight.", "The d shell of Eu is wide enough to take in part of the neighbours' states, so its weight in the filled states and at the Fermi level can be too high.", "These states are calculated without spin–orbit coupling, which would split Eu 4f.", "The remaining notes are on the crystal's structure and ground state.", "r²SCAN can make the volume of a compound of divalent Eu 5% too small. It also binds trivalent Eu too weakly, by about 0.6 eV for each Eu atom beyond its usual error, in our test against measurement.", "r²SCAN+U can choose the wrong magnetic order, or give one to a crystal that really has none.", "With a U, an order of the d orbitals can distort a crystal far more than it really does."], "caution": "The crystal's structure or ground state is in some doubt; see the notes after the results.", "values": {"filled_shells": {"Eu 5d": {"electrons_per_atom": 1.0, "centre_eV": -4.34, "lower_mark_eV": -6.1, "upper_mark_eV": -2.5}, "Eu 4f": {"electrons_per_atom": 6.4, "centre_eV": -1.15, "lower_mark_eV": -1.9, "upper_mark_eV": -0.6}, "Mo 4d": {"electrons_per_atom": 3.6, "centre_eV": -4.32, "lower_mark_eV": -6.7, "upper_mark_eV": -0.7}, "O 2p": {"electrons_per_atom": 4.9, "centre_eV": -4.04, "lower_mark_eV": -6.2, "upper_mark_eV": -2.4}}, "states_at_the_fermi_level_per_eV_per_atom": 0.69, "mean_states_per_eV_per_atom_in_ranges_from_the_fermi_level": {"−1.5 to 0 eV": 0.86, "−0.3 to 0 eV": 0.29, "0 to 0.3 eV": 0.44, "0 to 1.5 eV": 0.2}, "shares_at_the_fermi_level_percent": {"Eu 4f": 87, "O 2p": 9, "Mo 4d": 2, "Eu 5d": 1, "the rest": 2}, "states_at_the_fermi_level_per_eV_per_atom_of_its_element": {"Eu 5d": 0.031, "Eu 4f": 3.27, "Mo 4d": 0.063, "O 2p": 0.099}}, "structure": {"cell": {"a": 7.323, "c": 18.345}, "sites": [["Eu", "3a", 0, 0, 0], ["Eu", "9d", 0.5, 0, 0.5], ["Mo", "3b", 0, 0, 0.5], ["Mo", "9e", 0.5, 0, 0], ["O", "6c", 0, 0, 0.1237], ["O", "18h", 0.1338, 0.8662, 0.4442], ["O", "18h", 0.1353, 0.8647, 0.6962]], "relaxed_in": "r²SCAN+U (U = 2.7 eV on Mo)", "starting_structure": "a calculated one from the Materials Project"}, "ground_state": {"method": "r²SCAN+U", "program": "our DFT code", "energy_above_hull_meV_per_atom": 0, "magnetic_order": "ferromagnetic"}, "notes_on_the_results": {"notes": ["Within 1.5 eV of the Fermi level the density of states, per eV and atom and averaged over about 0.1 eV, is highest (1.62) at −0.90 eV. It stays above half of that from −1.63 to −0.63 eV, which reaches beyond those 1.5 eV. Unaveraged, it is under 0.002, as in a gap or a very light band, from about +0.12 to +0.67 eV.", "The remaining notes are on the crystal's structure and ground state.", "The crystal's relaxation began in space group Fd-3m with 22 atoms in the primitive cell, and didn't keep that symmetry.", "One compound that might be among its lowest competing phases, Eu₄Mo₄O₁₁ (from the Materials Project, space group Pbam, with 76 atoms in its primitive cell), went uncalculated, so the energy above the hull may be too low.", "Its Eu has a moment of about 6 μB, which marks it as trivalent, or nearly so. The real trivalent ion has no moment in its ground state, since its orbital moment, which is left out here, cancels its spin. r²SCAN+U also puts its one empty majority-spin 4f level at or just above the Fermi level, which closes any real gap or makes it far too narrow.", "The Mo ions lie on a symmetry axis and, by a rough count from the net moment, may have their d level partly filled. Uniform strains that split it led to no clearly lower state, but no run started from a Jahn–Teller distortion that alternates from ion to ion. So r²SCAN+U could have missed a gap that needs such a distortion, or an order of the orbitals or charges.", "The electrons with a U may settle in several states, and this is the lowest that a search found in this cell.", "The ground state's Fermi level lies about 0.1 eV below a gap of about 0.6 eV, with 3 holes between them for every 22 atoms. r²SCAN puts europium's filled 4f states too high, which often closes a gap, and then makes its magnetic order unreliable. In that functional the crystal's electrons nearly fill whole bands, so the real one may well be a semiconductor."]}, "run_times": {"this_property": ["Our DFT code, r²SCAN+U single point with density of states (22 atoms, 6×6×6 k-mesh, 11×11×11 k-mesh for the density of states, spin-polarised): 2.0 min on 16 vCPUs (AMD EPYC)."]}}